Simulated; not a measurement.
{"series": "H in the O vacancy + H on a nearby anion → the vacancy + H₂, in a cell of charge +2, at the vacancy that O234 leaves in a stack of amorphous Al₂O₃ on amorphous InGa₃Zn₂O₈, and in stacks made from the same glass, by the channel's share of In among In and Ga", "what_changes": "the channel's share of In among In and Ga, and with it the glass's own bonds and built-in field, as it rearranged when its cations were replaced. So a change between members is partly an accident of this small cell, and needn't have the sign of the mean over a film", "about": "These values are gathered from the members' own records, and the series may have further members that aren't given here. A pair of members is compared in the methods that have both. The methods disagree on it if two put it in opposite orders, each by more than any stated margin, and it's otherwise too close to tell if one is within that margin. Signs are counted likewise. A percentage is null where the mean size is within the margin. Agreement between methods doesn't show that they're right.", "quantities": [{"quantity": "the barrier from the start, in eV", "methods_and_checks": ["Plane-wave PAW DFT, with waves that fade out about a cutoff of 510 eV and end at 561, the one k-point (¼, ¼, ¼) and 0.01 eV of Gaussian smearing. A learned potential proposed each route, and r²SCAN and HSE06 each relaxed its ends and its elastic band, unless a member's note says otherwise. The other hybrids are single points on HSE06's path, and the other functionals on r²SCAN's. Each member has its own lowest route, so the partner atoms can differ, as well as what the series changes. A route has a start and an end. Each is this route's own local minimum, with the reactants or the products side by side, and their lowest form can lie well under it. Against 10 measured activation energies of H₂'s reaction with dangling bonds and of the H's loss, with zero-point terms, HSE06 was 0.35 eV off on average (16% of their size). That missed our marks, but beat predicting no change between like cases. The others' mean misses were: HISS 0.36 eV (17%), r²SCAN 0.39 eV (18%). At the Si and Ge of a channel, its barriers counted from H₂ in the gas were on average 0.33 eV too low (21%), and its energies to free an H atom 0.48 eV too high (18%). Some of the measured barriers count from H₂ dissolved in the oxide, which could move that first error by 0.1 eV (6%) either way. Those are all in Si, SiGe, SiC or SiO₂, and no other material's, passivant's or step's energy was checked."], "members": [{"member": "25%: a vacancy of O, with amorphous InGa₃Zn₂O₈", "note": "In HSE06 the end's H₂ is stretched, so it is bound to the site and not free. In r²SCAN another route's start, with the reactants placed otherwise, lies 0.23 eV under this one's, so the barrier from there is that much higher. The two paths differ in whether O73–Al151 changes, so some of the functionals' spread may come from that.", "HSE06": 0.74, "HISS": 0.82, "r²SCAN": 0.67}, {"member": "50%: a vacancy of O, with amorphous InGaZnO₄", "note": "In r²SCAN another route's end, with the products placed otherwise, lies 0.72 eV under this one's, so the barrier from there is that much higher.", "HSE06": 1.05, "HISS": 1.15, "r²SCAN": 0.98}, {"member": "75%: a vacancy of O, with amorphous In₃GaZn₂O₈", "note": "In HSE06 and r²SCAN the end's H₂ is stretched, so it is bound to the site and not free. In HSE06 and r²SCAN the program warned that an end may lie above its minimum, which would make the barrier from it too low. The two paths differ in whether Ga11–O264, Zn44–O104, Al161–O255 and Zn44–O264 change, so some of the functionals' spread may come from that.", "HSE06": 1.01, "HISS": 1.11, "r²SCAN": 0.93}], "agreement": {"margin": 0.05, "all methods": {"on_each_member's_sign": {"agree": 3, "disagree": 0}, "on_each_pair's_order": {"agree": 2, "disagree": 0, "too_close_to_tell": 1}}, "HISS against HSE06": {"on_each_member's_sign": {"agree": 3, "disagree": 0}, "on_each_pair's_order": {"agree": 2, "disagree": 0, "too_close_to_tell": 1}, "mean_difference": 0.0933, "mean_absolute_difference_as_percent_of_the_mean_size": 10.0, "mean_absolute_difference_in_changes_between_members_as_percent_of_their_mean_size": 6.5}, "r²SCAN against HSE06": {"on_each_member's_sign": {"agree": 3, "disagree": 0}, "on_each_pair's_order": {"agree": 2, "disagree": 0, "too_close_to_tell": 1}, "mean_difference": -0.0733, "mean_absolute_difference_as_percent_of_the_mean_size": 7.9, "mean_absolute_difference_in_changes_between_members_as_percent_of_their_mean_size": 3.2}}}, {"quantity": "the reverse barrier, in eV", "methods_and_checks": ["Plane-wave PAW DFT, with waves that fade out about a cutoff of 510 eV and end at 561, the one k-point (¼, ¼, ¼) and 0.01 eV of Gaussian smearing. A learned potential proposed each route, and r²SCAN and HSE06 each relaxed its ends and its elastic band, unless a member's note says otherwise. The other hybrids are single points on HSE06's path, and the other functionals on r²SCAN's. Each member has its own lowest route, so the partner atoms can differ, as well as what the series changes. A route has a start and an end. Each is this route's own local minimum, with the reactants or the products side by side, and their lowest form can lie well under it. Against 10 measured activation energies of H₂'s reaction with dangling bonds and of the H's loss, with zero-point terms, HSE06 was 0.35 eV off on average (16% of their size). That missed our marks, but beat predicting no change between like cases. The others' mean misses were: HISS 0.36 eV (17%), r²SCAN 0.39 eV (18%). At the Si and Ge of a channel, its barriers counted from H₂ in the gas were on average 0.33 eV too low (21%), and its energies to free an H atom 0.48 eV too high (18%). Some of the measured barriers count from H₂ dissolved in the oxide, which could move that first error by 0.1 eV (6%) either way. Those are all in Si, SiGe, SiC or SiO₂, and no other material's, passivant's or step's energy was checked."], "members": [{"member": "25%: a vacancy of O, with amorphous InGa₃Zn₂O₈", "note": "In HSE06 the end's H₂ is stretched, so it is bound to the site and not free. In r²SCAN another route's start, with the reactants placed otherwise, lies 0.23 eV under this one's, so the barrier from there is that much higher. The two paths differ in whether O73–Al151 changes, so some of the functionals' spread may come from that.", "HSE06": 0.07, "HISS": 0.12, "r²SCAN": 0.02}, {"member": "50%: a vacancy of O, with amorphous InGaZnO₄", "note": "In r²SCAN another route's end, with the products placed otherwise, lies 0.72 eV under this one's, so the barrier from there is that much higher.", "HSE06": 0.1, "HISS": 0.14, "r²SCAN": 0.1}, {"member": "75%: a vacancy of O, with amorphous In₃GaZn₂O₈", "note": "In HSE06 and r²SCAN the end's H₂ is stretched, so it is bound to the site and not free. In HSE06 and r²SCAN the program warned that an end may lie above its minimum, which would make the barrier from it too low. The two paths differ in whether Ga11–O264, Zn44–O104, Al161–O255 and Zn44–O264 change, so some of the functionals' spread may come from that.", "HSE06": 0.07, "HISS": 0.13, "r²SCAN": 0.06}], "agreement": {"margin": 0.05, "all methods": {"on_each_member's_sign": {"agree": 2, "disagree": 0, "too_close_to_tell": 1}, "on_each_pair's_order": {"agree": 0, "disagree": 0, "too_close_to_tell": 3}}, "HISS against HSE06": {"on_each_member's_sign": {"agree": 3, "disagree": 0}, "on_each_pair's_order": {"agree": 0, "disagree": 0, "too_close_to_tell": 3}, "mean_difference": 0.05, "mean_absolute_difference_as_percent_of_the_mean_size": 62.5, "mean_absolute_difference_in_changes_between_members_as_percent_of_their_mean_size": null}, "r²SCAN against HSE06": {"on_each_member's_sign": {"agree": 2, "disagree": 0, "too_close_to_tell": 1}, "on_each_pair's_order": {"agree": 0, "disagree": 0, "too_close_to_tell": 3}, "mean_difference": -0.02, "mean_absolute_difference_as_percent_of_the_mean_size": 25.0, "mean_absolute_difference_in_changes_between_members_as_percent_of_their_mean_size": null}}}, {"quantity": "the reaction energy, in eV", "methods_and_checks": ["Plane-wave PAW DFT, with waves that fade out about a cutoff of 510 eV and end at 561, the one k-point (¼, ¼, ¼) and 0.01 eV of Gaussian smearing. A learned potential proposed each route, and r²SCAN and HSE06 each relaxed its ends and its elastic band, unless a member's note says otherwise. The other hybrids are single points on HSE06's path, and the other functionals on r²SCAN's. Each member has its own lowest route, so the partner atoms can differ, as well as what the series changes. A route has a start and an end. Each is this route's own local minimum, with the reactants or the products side by side, and their lowest form can lie well under it. Against 10 measured activation energies of H₂'s reaction with dangling bonds and of the H's loss, with zero-point terms, HSE06 was 0.35 eV off on average (16% of their size). That missed our marks, but beat predicting no change between like cases. The others' mean misses were: HISS 0.36 eV (17%), r²SCAN 0.39 eV (18%). At the Si and Ge of a channel, its barriers counted from H₂ in the gas were on average 0.33 eV too low (21%), and its energies to free an H atom 0.48 eV too high (18%). Some of the measured barriers count from H₂ dissolved in the oxide, which could move that first error by 0.1 eV (6%) either way. Those are all in Si, SiGe, SiC or SiO₂, and no other material's, passivant's or step's energy was checked."], "members": [{"member": "25%: a vacancy of O, with amorphous InGa₃Zn₂O₈", "note": "In HSE06 the end's H₂ is stretched, so it is bound to the site and not free. In r²SCAN another route's start, with the reactants placed otherwise, lies 0.23 eV under this one's, so the barrier from there is that much higher. The two paths differ in whether O73–Al151 changes, so some of the functionals' spread may come from that.", "HSE06": 0.68, "HISS": 0.71, "r²SCAN": 0.65}, {"member": "50%: a vacancy of O, with amorphous InGaZnO₄", "note": "In r²SCAN another route's end, with the products placed otherwise, lies 0.72 eV under this one's, so the barrier from there is that much higher.", "HSE06": 0.96, "HISS": 1.01, "r²SCAN": 0.88}, {"member": "75%: a vacancy of O, with amorphous In₃GaZn₂O₈", "note": "In HSE06 and r²SCAN the end's H₂ is stretched, so it is bound to the site and not free. In HSE06 and r²SCAN the program warned that an end may lie above its minimum, which would make the barrier from it too low. The two paths differ in whether Ga11–O264, Zn44–O104, Al161–O255 and Zn44–O264 change, so some of the functionals' spread may come from that.", "HSE06": 0.94, "HISS": 0.98, "r²SCAN": 0.87}], "agreement": {"margin": 0.05, "all methods": {"on_each_member's_sign": {"agree": 3, "disagree": 0}, "on_each_pair's_order": {"agree": 2, "disagree": 0, "too_close_to_tell": 1}}, "HISS against HSE06": {"on_each_member's_sign": {"agree": 3, "disagree": 0}, "on_each_pair's_order": {"agree": 2, "disagree": 0, "too_close_to_tell": 1}, "mean_difference": 0.04, "mean_absolute_difference_as_percent_of_the_mean_size": 4.7, "mean_absolute_difference_in_changes_between_members_as_percent_of_their_mean_size": 7.1}, "r²SCAN against HSE06": {"on_each_member's_sign": {"agree": 3, "disagree": 0}, "on_each_pair's_order": {"agree": 2, "disagree": 0, "too_close_to_tell": 1}, "mean_difference": -0.06, "mean_absolute_difference_as_percent_of_the_mean_size": 7.0, "mean_absolute_difference_in_changes_between_members_as_percent_of_their_mean_size": 17.9}}}]}